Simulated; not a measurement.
{"formula": "CoRh4ZnGa2", "space_group": "P4/mmm", "property": "magnetic moments under pressure", "method": {"name": "r²SCAN, from cells of slightly less and more volume with the shape and atoms relaxed, at 0 K", "program": "dft", "known_error": "In our tests of r²SCAN on three strongly magnetic metals, the net moment's fall with pressure was within 12% of the measured one in two of them, but three times too small in YFe₂, and in 29 crystals whose d ln m/d ln V was 1 or more, another meta-GGA found no magnetic order in half, and typically differed by a factor of two in the rest."}, "notes": ["The remaining notes are on the crystal's structure and ground state.", "r²SCAN puts the magnetic metals Cr, Fe and Co too low in energy beside many of their compounds, so one that has been made can seem unstable, most of all where that element is among its competing phases.", "r²SCAN can give a metal moments that are too large, or that the real one lacks, and can choose the wrong order."], "caution": "Some of these results are doubtful; see the notes after them.", "structure": {"cell": {"a": 4.228, "c": 5.936}, "sites": [["Co", "1a", 0, 0, 0], ["Rh", "4i", 0, 0.5, 0.2477], ["Zn", "1d", 0.5, 0.5, 0.5], ["Ga", "1b", 0, 0, 0.5], ["Ga", "1c", 0.5, 0.5, 0]], "relaxed_in": "r²SCAN", "starting_structure": "a calculated one from the Open Quantum Materials Database"}, "values": {"log_moment_slope_with_log_volume": 0.35, "hydrostatic_bulk_modulus_GPa": 213}, "ground_state": {"method": "r²SCAN", "program": "dft", "energy_above_hull_meV_per_atom": 18, "magnetic_order": "ferromagnetic"}, "notes_on_the_results": {"notes": ["With 2% less and more volume (steps of 0.02 in ln V), and the shape and atoms relaxed, in the same magnetic order, the pressure changes by +4.46 and −4.04 GPa, which is a bulk modulus of 213 GPa. Each 1% of volume changes a by 0.33% and c by 0.33%.", "The integral of the spin density's size, which is 0.47 μB per atom, changes by −0.72% when squeezed and by +0.69% when stretched, so d ln m/d ln V is 0.35. The net moment changes by −0.013 and +0.012 μB per formula unit.", "Its elastic constants didn't settle whether the structure is mechanically stable, and these results are for it with its symmetry kept."]}, "run_times": {"this_property": ["r²SCAN relaxation in a fixed cell, 5 runs (8 atoms, 810 k-points, spin-polarised): from 7 s (1 step) to 55 s (3 steps) on 16 vCPUs, summing to 2.2 min."]}}